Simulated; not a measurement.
{"material": "Pm-3m TaIr₃(100) on Fm-3m TaC(100)", "family": "joints between two conductors", "design": {"substrate": "TaC", "film": "TaIr3", "fit": 1}, "method": "One abrupt interface between two stoichiometric slabs in vacuum, at 0 K, with the film strained to the substrate. Indices are on the axes of each space group's standard setting. Each crystal was relaxed beforehand in r²SCAN+rVV10 in VASP. The learned potential PET-MAD ranked its faces and endings, and with D3 chose the arrangement, and but for magnetic metals and some other magnets set the film's thinning and inner displacements and each slab's far face, which DFT holds as they are. r²SCAN+rVV10 in our DFT code (PAW, 480 eV, dipole correction) relaxed up to 6 Å on each side of the interface, and the same atoms of each slab alone, for up to three pairs of endings. The values are those of the pair with the highest work of separation less the cost of its two cuts, which is the potential's less what the bare slabs gain in DFT.", "check_against_measurements": {"summary": "The works were compared with published values for 30 pairs. The 6 pairs of solid elements, whose values rest on estimated surface energies, were 0.27 J/m² off (root mean square), but the 24 of a metal on a carbide, nitride or boride, mostly measured as liquid drops and then raised by 28% (the median by which the solid metals' calculated surface energies exceed their liquids' measured surface tensions), were 1.3 J/m² too high on average, and their differences hardly beat predicting none (1.15 against 1.26 J/m²). The work functions of 41 faces, nearly all of elements, were 0.31 eV off, and 0.11 eV too low on average. Works between other compounds, and the distance, are unchecked. About a fifth of the library was added after this comparison: most of its magnets, ordered alloys and semimetals, every crystal of over 24 atoms, and those with Pr, Nd or a noble gas.", "properties": {"work of separation": {"bar": "missed, with an error in a change of 1.18 J/m², against a bar of 0.45 and 1.44 for predicting no change", "least_change_taken_as_resolved": "1.45 J/m²"}, "contact potential": {"bar": "missed, with an error in a change of 0.41 eV, against a bar of 0.30 and 0.82 for predicting no change", "least_change_taken_as_resolved": "0.45 eV"}}}, "warnings": ["Nothing tests how far the two crystals would react in time, or whether this interface could be grown. Other faces, endings or oxygen contents can give very different values."], "substrate": {"formula": "TaC", "space_group": "Fm-3m", "lattice_lengths_A": [4.455, 4.455, 4.455], "face": "(100)", "cells_in_the_ending": 1, "outer_planes_before_relaxing": "TaC, TaC at 2.2 Å", "on_the_relaxed_bare_face": "each element's outermost atom lies at a depth of 0.0 Å for C and 0.2 Å for Ta", "bare_work_function_eV": 3.53}, "film": {"formula": "TaIr3", "space_group": "Pm-3m", "lattice_lengths_A": [3.886, 3.886, 3.886], "face": "(100)", "cells_in_the_ending": 1, "outer_planes_before_relaxing": "TaIr, Ir₂ at 1.9 Å", "on_the_relaxed_bare_face": "each element's outermost atom lies at a depth of 0.0 Å for Ir and 0.1 Å for Ta", "note": "The lattice lengths are the unstrained crystal's, and the bare levels the strained film's.", "bare_work_function_eV": 5.07}, "fit": "5 cells of TaIr₃(100) on 8 of TaC(100), with [02-1] along [001], in 79.4 Å² and 156 atoms; the film is strained by +2.5% and +2.5% in the plane and −1.6% along its normal", "values": {"work_of_separation_J_per_m2": 3.74, "shortest_distance_across_A": 2.02, "contact_potential_eV": 1.53}, "standard_errors": {"work_of_separation_J_per_m2": 0.03, "shortest_distance_across_A": 0.12}, "definitions": {"work_of_separation_J_per_m2": "The energy to part the interface into two relaxed slabs, with the film still strained.", "shortest_distance_across_A": "The shortest distance between an atom of the substrate and one of the film.", "contact_potential_eV": "The film's work function less the substrate's, on the bare faces that join.", "standard_errors": "Rough allowances for tied endings, a field in a slab, charge in r²SCAN's bands or a semimetal's gap on the k-mesh. They aren't statistical, and leave out the method's own error."}, "search": ["the learned potential PET-MAD, with D3's dispersion, relaxed 32 placings of 2 pairs of endings, and has a work of separation of 3.89 J/m² for this one", "TaC ends, before relaxing and in one cell of its face, in TaC, TaC at 2.2 Å", "TaIr₃ ends, before relaxing and in one cell of its face, in TaIr, Ir₂ at 1.9 Å"], "other_endings": ["in the same DFT with TaIr₃ ending in Ir₂, TaIr at 1.9 Å, which ranks 0.09 J/m² behind: contact potential +1.53 eV and work of separation 3.67 J/m², with a bare work function of 5.06 eV for TaIr₃ and Ir–C nearest across (its joined cell's furthest atom, of Ir, moved 0.37 Å)", "another pair of endings ties with the first, in this ranking or in the potential's alone, so its values could have come first"], "bonding": "shortest distance across 2.02 Å (Ir–C, the film's atom first); contacts within 1.17 times their covalent radii and 0.7 Å of both atoms' shortest: Ir–C 6.3 per nm² at 2.02–2.48 Å, Ta–C 6.3 per nm² at 2.18–2.44 Å, Ir–Ta 10.1 per nm² at 2.62–3.14 Å, Ta–Ta 5.0 per nm² at 2.77 Å", "structure": {"cell_A": [[6.301, 6.301, 0.0], [-6.301, 6.301, 0.0], [0.0, 0.0, 36.0]], "symbols": "Ta C Ta C Ta C Ta C Ta C Ta C Ta C Ta C Ta C Ta C Ta C Ta C Ta C Ta C Ta C Ta C Ta C Ta C Ta C Ta C Ta C Ta C Ta C Ta C Ta C Ta C Ta C Ta C Ta C Ta C Ta C Ta C Ta C Ta C Ta C Ta C Ta C Ta C Ta C Ta C Ta C Ta C Ta C Ta C Ta C Ta C Ta C Ta C Ir Ir Ta Ir Ir Ir Ta Ir Ir Ir Ta Ir Ir Ir Ta Ir Ir Ir Ta Ir Ir Ir Ta Ir Ir Ir Ta Ir Ir Ir Ta Ir Ir Ir Ta Ir Ir Ir Ta Ir Ir Ir Ta Ir Ir Ir Ta Ir Ir Ir Ta Ir Ir Ir Ta Ir Ir Ir Ta Ir", "substrate_atoms": 96, "positions_from_the_learned_potential_A": [[-1.57, 4.73, 6.79], [-3.15, 6.3, 6.57], [-3.15, 3.15, 8.93], [-1.57, 4.73, 8.85], [-1.58, 4.73, 11.1], [-0.0, 3.15, 11.1], [-3.15, 3.15, 13.31], [-1.58, 4.72, 13.34], [-1.6, 4.72, 15.56], [3.14, 9.43, 15.53], [3.05, 9.34, 17.68], [-1.64, 4.73, 18.06], [-1.57, 7.88, 6.79], [-3.15, 9.45, 6.57], [-3.15, 6.3, 8.93], [-1.57, 7.88, 8.85], [-1.58, 7.88, 11.1], [-0.0, 6.3, 11.1], [-3.15, 6.31, 13.31], [-1.58, 7.88, 13.32], [-1.57, 7.87, 15.57], [-3.16, 6.31, 15.52], [-3.13, 6.23, 17.66], [-1.57, 7.87, 17.81], [-4.72, 7.88, 6.79], [0.0, 3.15, 6.57], [-6.3, 6.3, 8.93], [-4.72, 7.88, 8.85], [1.58, 1.58, 11.1], [-3.15, 6.3, 11.1], [0.0, 12.6, 13.31], [1.57, 1.58, 13.34], [1.58, 1.59, 15.56], [0.01, 0.01, 15.53], [0.1, 0.11, 17.68], [1.59, 1.64, 18.05], [1.58, 4.73, 6.79], [0.0, 6.3, 6.57], [0.0, 3.15, 8.93], [1.58, 4.73, 8.85], [1.58, 4.73, 11.1], [3.15, 3.15, 11.1], [0.0, 3.15, 13.31], [1.57, 4.73, 13.31], [1.57, 4.72, 15.5], [-0.01, 3.15, 15.53], [-0.11, 3.25, 17.68], [1.58, 4.72, 17.79], [1.58, 7.88, 6.79], [0.0, 9.45, 6.57], [0.0, 6.3, 8.93], [1.58, 7.88, 8.85], [1.58, 7.88, 11.1], [3.15, 6.3, 11.1], [-0.01, 6.3, 13.32], [1.57, 7.87, 13.34], [1.58, 7.85, 15.56], [-0.01, 6.28, 15.52], [0.07, 6.31, 17.66], [1.56, 7.81, 18.05], [-4.72, 4.73, 6.79], [-6.3, 6.3, 6.57], [0.0, 9.45, 8.93], [-4.72, 4.73, 8.85], [1.58, 11.03, 11.1], [3.15, 9.45, 11.1], [-0.0, 9.44, 13.31], [1.58, 11.03, 13.31], [1.58, 11.02, 15.5], [0.01, 9.44, 15.52], [-0.02, 9.51, 17.66], [1.57, 11.02, 17.79], [-1.57, 11.03, 6.79], [3.15, 6.3, 6.57], [-3.15, 9.45, 8.93], [-1.57, 11.03, 8.85], [4.73, 4.73, 11.1], [-0.0, 9.45, 11.1], [-3.15, 9.45, 13.31], [-1.57, 11.03, 13.34], [-1.55, 11.02, 15.56], [-3.14, 9.46, 15.52], [3.08, 3.13, 17.66], [-1.51, 11.01, 18.05], [-1.57, 1.58, 6.79], [-3.15, 3.15, 6.57], [3.15, 6.3, 8.93], [-1.57, 1.58, 8.85], [4.73, 7.88, 11.1], [6.3, 6.3, 11.1], [3.15, 6.3, 13.31], [4.72, 7.88, 13.33], [4.73, 7.87, 15.55], [3.16, 6.29, 15.53], [3.26, 6.2, 17.68], [4.73, 7.87, 17.75], [-3.47, 8.5, 29.43], [0.31, 0.94, 29.43], [0.94, 2.83, 27.71], [-4.1, 6.61, 27.66], [-3.47, 8.5, 25.71], [0.31, 0.94, 25.71], [0.94, 2.82, 23.88], [-4.11, 6.61, 23.8], [-3.43, 8.5, 21.9], [0.25, 0.93, 21.86], [1.08, 2.77, 20.1], [-4.15, 6.62, 20.04], [0.31, 7.24, 29.43], [-2.21, 5.98, 29.43], [-1.58, 7.87, 27.71], [-0.32, 5.35, 27.66], [0.31, 7.24, 25.71], [-2.21, 5.98, 25.71], [-1.58, 7.87, 23.9], [-0.32, 5.34, 23.8], [0.27, 7.24, 21.9], [-2.21, 6.02, 21.9], [-1.58, 7.87, 19.97], [-0.33, 5.3, 20.04], [1.57, 11.02, 29.43], [-0.95, 9.76, 29.43], [-0.32, 11.65, 27.71], [0.94, 9.13, 27.66], [1.57, 11.02, 25.71], [-0.95, 9.76, 25.71], [-0.33, 11.66, 23.87], [0.95, 9.13, 23.8], [1.57, 11.02, 21.87], [-0.95, 9.72, 21.9], [-0.38, 11.51, 20.1], [1.0, 9.12, 20.04], [-0.95, 3.46, 29.43], [2.83, 8.5, 29.43], [-2.84, 4.09, 27.71], [4.72, 7.87, 27.66], [-0.95, 3.46, 25.71], [2.83, 8.5, 25.71], [-2.83, 4.09, 23.88], [4.72, 7.87, 23.82], [-0.95, 3.4, 21.86], [2.89, 8.5, 21.86], [-2.78, 4.22, 20.11], [4.72, 7.87, 19.79], [4.09, 5.98, 29.43], [1.57, 4.72, 29.43], [2.2, 6.61, 27.71], [3.46, 4.09, 27.66], [4.09, 5.98, 25.71], [1.57, 4.72, 25.71], [2.21, 6.62, 23.88], [3.46, 4.1, 23.8], [4.09, 6.04, 21.86], [1.57, 4.72, 21.87], [2.07, 6.66, 20.1], [3.47, 4.14, 20.04]], "relaxed_positions_A": [[-1.57, 4.73, 6.79], [-3.15, 6.3, 6.57], [-3.15, 3.15, 8.93], [-1.57, 4.73, 8.85], [-1.58, 4.73, 11.1], [0.0, 3.15, 11.1], [-3.13, 3.09, 13.35], [-1.58, 4.72, 13.33], [-1.59, 4.72, 15.54], [3.14, 9.45, 15.54], [3.03, 9.35, 17.71], [-1.63, 4.73, 18.07], [-1.57, 7.88, 6.79], [-3.15, 9.45, 6.57], [-3.15, 6.3, 8.93], [-1.57, 7.88, 8.85], [-1.58, 7.88, 11.1], [0.0, 6.3, 11.1], [-3.09, 6.34, 13.36], [-1.58, 7.88, 13.31], [-1.58, 7.88, 15.55], [-3.17, 6.31, 15.55], [-3.12, 6.24, 17.72], [-1.58, 7.88, 17.84], [-4.72, 7.88, 6.79], [0.0, 3.15, 6.57], [-6.3, 6.3, 8.93], [-4.72, 7.88, 8.85], [1.58, 1.58, 11.1], [-3.15, 6.3, 11.1], [-0.02, 12.66, 13.35], [1.57, 1.58, 13.33], [1.57, 1.59, 15.54], [0.01, 0.0, 15.54], [0.12, 0.11, 17.71], [1.58, 1.63, 18.07], [1.58, 4.73, 6.79], [0.0, 6.3, 6.57], [0.0, 3.15, 8.93], [1.58, 4.73, 8.85], [1.58, 4.73, 11.1], [3.15, 3.15, 11.1], [-0.06, 3.13, 13.35], [1.58, 4.73, 13.31], [1.57, 4.73, 15.52], [-0.0, 3.16, 15.54], [-0.11, 3.28, 17.71], [1.58, 4.73, 17.74], [1.58, 7.88, 6.79], [0.0, 9.45, 6.57], [0.0, 6.3, 8.93], [1.58, 7.88, 8.85], [1.58, 7.88, 11.1], [3.15, 6.3, 11.1], [-0.04, 6.36, 13.36], [1.58, 7.87, 13.33], [1.58, 7.86, 15.54], [-0.0, 6.28, 15.55], [0.06, 6.33, 17.72], [1.57, 7.82, 18.07], [-4.72, 4.73, 6.79], [-6.3, 6.3, 6.57], [0.0, 9.45, 8.93], [-4.72, 4.73, 8.85], [1.58, 11.03, 11.1], [3.15, 9.45, 11.1], [-0.06, 9.41, 13.36], [1.58, 11.03, 13.31], [1.58, 11.03, 15.52], [0.02, 9.45, 15.55], [-0.03, 9.51, 17.72], [1.58, 11.03, 17.74], [-1.57, 11.03, 6.79], [3.15, 6.3, 6.57], [-3.15, 9.45, 8.93], [-1.57, 11.03, 8.85], [4.73, 4.73, 11.1], [0.0, 9.45, 11.1], [-3.11, 9.39, 13.36], [-1.57, 11.03, 13.33], [-1.56, 11.03, 15.54], [-3.15, 9.47, 15.55], [3.09, 3.12, 17.72], [-1.52, 11.02, 18.07], [-1.57, 1.58, 6.79], [-3.15, 3.15, 6.57], [3.15, 6.3, 8.93], [-1.57, 1.58, 8.85], [4.73, 7.88, 11.1], [6.3, 6.3, 11.1], [3.21, 6.32, 13.35], [4.73, 7.88, 13.34], [4.73, 7.88, 15.59], [3.15, 6.29, 15.54], [3.26, 6.18, 17.71], [4.73, 7.88, 17.79], [-3.46, 8.5, 29.47], [0.32, 0.95, 29.47], [0.95, 2.84, 27.75], [-4.1, 6.62, 27.7], [-3.47, 8.51, 25.75], [0.31, 0.94, 25.75], [0.93, 2.83, 23.89], [-4.1, 6.62, 23.85], [-3.41, 8.51, 21.96], [0.26, 0.94, 21.9], [1.08, 2.79, 20.16], [-4.14, 6.62, 20.09], [0.32, 7.24, 29.47], [-2.2, 5.99, 29.47], [-1.57, 7.88, 27.75], [-0.31, 5.35, 27.7], [0.31, 7.25, 25.75], [-2.21, 5.99, 25.75], [-1.58, 7.88, 23.93], [-0.31, 5.35, 23.85], [0.26, 7.24, 21.96], [-2.21, 6.04, 21.96], [-1.58, 7.88, 20.02], [-0.32, 5.31, 20.09], [1.58, 11.02, 29.47], [-0.94, 9.77, 29.47], [-0.31, 11.66, 27.75], [0.95, 9.14, 27.7], [1.57, 11.03, 25.75], [-0.95, 9.77, 25.75], [-0.32, 11.67, 23.89], [0.95, 9.14, 23.85], [1.57, 11.03, 21.93], [-0.94, 9.71, 21.96], [-0.36, 11.52, 20.16], [0.99, 9.14, 20.09], [-0.94, 3.46, 29.47], [2.84, 8.51, 29.47], [-2.83, 4.1, 27.75], [4.73, 7.88, 27.7], [-0.95, 3.47, 25.75], [2.83, 8.51, 25.75], [-2.83, 4.09, 23.89], [4.73, 7.88, 23.87], [-0.94, 3.41, 21.9], [2.89, 8.52, 21.91], [-2.79, 4.23, 20.16], [4.73, 7.88, 19.82], [4.1, 5.98, 29.47], [1.58, 4.73, 29.47], [2.21, 6.62, 27.75], [3.47, 4.09, 27.7], [4.09, 5.99, 25.75], [1.57, 4.72, 25.75], [2.22, 6.62, 23.89], [3.47, 4.1, 23.85], [4.09, 6.04, 21.9], [1.57, 4.73, 21.93], [2.07, 6.66, 20.16], [3.47, 4.14, 20.09]], "largest_force_eV_per_A": 0.044}, "run_times": ["structure search with the learned potential PET-MAD and D3 (156 atoms): 299 s on 16 vCPUs (AMD EPYC).", "r²SCAN+rVV10 relaxation of a slab in our DFT code, 6 runs (60 to 156 atoms): 55 to 1,054 s each on 16 vCPUs (AMD EPYC).", "r²SCAN+rVV10 single point of a slab in our DFT code, 5 runs (60 to 156 atoms): 57 to 413 s each on 16 vCPUs (AMD EPYC, Intel Xeon)."]}